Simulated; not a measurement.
{"formula": "MgTe", "space_group": "Pm-3n", "property": "spin–orbit splittings at the band edges", "method": {"name": "r²SCAN with spin–orbit coupling", "program": "dft", "known_error": "In our tests on 11 semiconductors with no atom heavier than tellurium, r²SCAN's split-off energies were typically 5% under the measured ones (in Carrier and Wei, arXiv:cond-mat/0403409), while its gaps are usually too narrow, and its spin splittings have had only one test against measurement (Sakano et al., arXiv:1205.3005)."}, "notes": ["The bands, and so the gap, were made self-consistent with spin–orbit coupling, with no atom moved.", "The crystal has an inversion, which with time reversal keeps every level twofold, so no band's spins are split.", "The remaining notes are on the crystal's structure and ground state.", "The gap in r²SCAN+rVV10 is typically 20 to 30% too narrow, by our tests.", "With spin–orbit coupling a gap in r²SCAN+rVV10 is usually too narrow, so it needn't be nearer the real one than the gap without."], "caution": "The crystal's structure or ground state is in some doubt; see the notes after the results.", "structure": {"cell": {"a": 7.924}, "sites": [["Mg", "6c", 0.25, 0, 0.5], ["Te", "6d", 0.25, 0.5, 0]], "relaxed_in": "r²SCAN+rVV10", "starting_structure": "a calculated one from the Alexandria database"}, "values": {"r²SCAN_gap_without_the_coupling_eV": 2.81, "r²SCAN_gap_with_the_coupling_eV": 2.71, "valence_top_at": "Γ", "conduction_bottom_at": "Γ", "valence_split_off_energy_eV": 0.16, "valence_spin_splitting_meV": 0, "valence_spin_splitting_coefficient_α_eV_Å": 0, "conduction_spin_splitting_meV": 0, "conduction_spin_splitting_coefficient_α_eV_Å": 0}, "measured": ["Measured on MgTe (phase not stated): band gap 3.49 eV.", "Measured on MgTe (F-43m): band gap 3.6 eV."], "ground_state": {"method": "r²SCAN+rVV10", "program": "dft", "energy_above_hull_meV_per_atom": 138, "magnetic_order": "none"}, "notes_on_the_results": {"notes": ["Without the coupling, the valence edge at Γ is a threefold level. With it, the edge there is fourfold, counting spins, and a twofold level lies 164 meV lower, which is the split-off energy.", "Without the coupling, the conduction edge isn't a threefold level that lies clear of the other bands, so it gets no split-off energy.", "The remaining notes are on the crystal's structure and ground state.", "The crystal lies 138 meV per atom above another structure of this formula, a measured one (COD 1538744) in space group P6_3mc."]}, "run_times": {"this_property": ["r²SCAN single point, 2 runs (12 atoms): 6 s (3×3×3 k-mesh) and 12 s (5×5×5 k-mesh) on 4 vCPUs (Intel Xeon).", "r²SCAN single point with band energies, 2 runs (12 atoms, 3×3×3 k-mesh): 10 s (bands at 2 k-points) and 19 s (bands at 18 k-points) on 4 vCPUs (Intel Xeon).", "r²SCAN+SOC single point with band energies (12 atoms, 3×3×3 k-mesh, with a search for the band edges over many further k-points): 9 s on 16 vCPUs (Intel Xeon).", "Together these used 5.5 vCPU-minutes."]}}